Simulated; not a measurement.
{"formula": "TlCu(SeO4)(OH)", "space_group": "P2_1/m", "property": "effective masses", "method": {"name": "r²SCAN without spin–orbit coupling or phonons, as the bare bands' conductivity masses, averaged over each edge's carriers at 300 K", "program": "The DFT code and BoltzTraP2 26.3.1", "known_error": "We have no test on magnets or on bands as narrow as its electrons' and holes', whose masses depend strongly on the functional, and whose real carriers often hop as small polarons."}, "notes": ["The layers lie in the ab plane.", "A carrier's mass is the harmonic mean over directions.", "The distance to the next band is the least at one k-point, among the states within 0.1 eV of the edge.", "The moments are held in their order, which a real crystal may have lost at 300 K. Another order, even of nearly the same energy, can halve or double a heavy mass.", "Values are capped at 50 mₑ. A heavier mass is only rough, and the interpolation's noise can make it far too light.", "The remaining notes are on the crystal's structure and ground state.", "r²SCAN can choose the wrong magnetic order, or give one to a crystal that really has none."], "caution": "Some of these results are doubtful; see the notes after them.", "values": {"electron_mass_mₑ": 5.2, "electron_masses_by_direction_mₑ": {"along b": 2.0, "at 4° from [101]": 16, "at 27° from a": 45}, "electron_mass_within_layers_mₑ": 3.9, "electron_density_of_states_mass_mₑ": 8.2, "effective_density_of_conduction_states_at_300_K_per_cm3": 5.9e+20, "distance_to_the_next_conduction_band_of_its_spin_eV": 0.0, "hole_mass_mₑ": 30, "hole_masses_by_direction_mₑ": {"along b": 22, "at 11° from [10−1]": 26, "at 25° from [101]": "over 50"}, "hole_mass_within_layers_mₑ": 28, "hole_density_of_states_mass_mₑ": 13, "effective_density_of_valence_states_at_300_K_per_cm3": 1.2e+21, "distance_to_the_next_valence_band_of_its_spin_eV": 0.0}, "structure": {"cell": {"a": 4.58, "b": 5.933, "c": 9.127, "beta": 94.81}, "sites": [["Tl", "2e", 0.0925, 0.25, 0.3842], ["Cu", "2a", 0, 0, 0], ["H", "2e", 0.4003, 0.25, 0.1048], ["Se", "2e", 0.4874, 0.25, 0.7709], ["O", "2e", 0.1878, 0.25, 0.1014], ["O", "2e", 0.6632, 0.25, 0.6226], ["O", "2e", 0.7332, 0.25, 0.9231], ["O", "4f", 0.2934, 0.0198, 0.7859]], "relaxed_in": "r²SCAN", "starting_structure": "a measured one from the Crystallography Open Database"}, "ground_state": {"method": "r²SCAN", "program": "dft", "energy_above_hull_meV_per_atom": 0, "magnetic_order": "antiferromagnetic"}, "notes_on_the_results": {"notes": ["Two bands of one spin meet at the conduction bottom.", "Holes: 21.9 mₑ along b, 26.4 at 11° from [10−1] and 56 at 25° from [101], with a harmonic mean of 29.6. Within the layers the mass runs from 21.9 mₑ along b to 37.4 along a, with a harmonic mean of 27.6. Their density-of-states mass, with all bands and valleys, is 13.5 mₑ. At the edge's own wavevector, the next band of its spin lies 0.07 eV lower. Among the states within 0.1 eV of the edge, that vertical distance falls to zero.", "The gap of these bands, 1.56 eV, is well under HSE06's, 3.84, but HSE06 can overstate the gaps of such compounds, so either may be the nearer.", "The magnetic cell is twice as large as the crystal's primitive cell. That folds the bands, so the next band can be the same one, brought from another wavevector.", "The remaining notes are on the crystal's structure and ground state.", "Without a U, the gap in r²SCAN of a compound with moments on an open d shell can be several times too narrow."]}, "run_times": {"this_property": ["r²SCAN single point with band energies, 5 runs (36 atoms, 72 k-points, spin-polarised): from 40 s (bands at 39 k-points) to 1.9 min (bands at 320 k-points) on 16 vCPUs (AMD EPYC), summing to 6.9 min.", "BoltzTraP2, band interpolation and Boltzmann transport (36 atoms, 12 bands, 319 irreducible k-points): 5 s on 4 vCPUs (AMD EPYC).", "Together these used 1.8 vCPU-hours."]}}